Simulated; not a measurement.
{"formula": "Na6ZnO4", "space_group": "P6_3mc", "property": "electric field gradients and quadrupole couplings", "method": {"name": "r²SCAN", "program": "dft", "known_error": "In our tests on 74 crystals, 83 quadrupole couplings of various elements lay typically 10% from the measured ones, and within 25% four times in five, though small ones can be far off."}, "notes": ["The gradients are for atoms at rest. Vzz is the tensor's principal value of largest size. A coupling is the size of eQVzz/h, for the isotope's tabulated quadrupole moment Q (Stone, IAEA, INDC(NDS)-0833, 2021). A site's number counts its element's sites in the structure's order.", "The remaining notes are on the crystal's structure and ground state.", "The gap of an oxide of Zn, Cd, In or tetravalent Sn in r²SCAN is often half the real one."], "caution": "The crystal's structure or ground state is in some doubt; see the notes after the results.", "structure": {"cell": {"a": 7.524, "c": 5.813}, "sites": [["Na", "6c", 0.1423, 0.8577, 0], ["Na", "6c", 0.4636, 0.5364, 0.3312], ["Zn", "2b", "1/3", "2/3", 0.7222], ["O", "2b", "1/3", "2/3", 0.0605], ["O", "6c", 0.1887, 0.8113, 0.6095]], "relaxed_in": "r²SCAN", "starting_structure": "a calculated one from the Materials Project"}, "values": {"sites": {"Na1": {"Vzz_1e21_V_per_m2": 1.73, "asymmetry": 0.7, "Vzz_axis": "at 84° to its shortest bond (to O)", "isotope": "23Na", "quadrupole_coupling_size_MHz": 4.35, "highest_NQR_line_MHz": 2.34}, "Na2": {"Vzz_1e21_V_per_m2": -0.69, "asymmetry": 0.26, "Vzz_axis": "at 52° to its shortest bond (to O)", "isotope": "23Na", "quadrupole_coupling_size_MHz": 1.73, "highest_NQR_line_MHz": 0.874}, "Zn": {"Vzz_1e21_V_per_m2": -0.78, "asymmetry": 0.0, "isotope": "67Zn", "quadrupole_coupling_size_MHz": 2.29, "highest_NQR_line_MHz": 0.688}, "O1": {"Vzz_1e21_V_per_m2": 3.27, "asymmetry": 0.0, "isotope": "17O", "quadrupole_coupling_size_MHz": 2.02, "highest_NQR_line_MHz": 0.606}, "O2": {"Vzz_1e21_V_per_m2": 4.36, "asymmetry": 0.01, "isotope": "17O", "quadrupole_coupling_size_MHz": 2.7, "highest_NQR_line_MHz": 0.809}}}, "ground_state": {"method": "r²SCAN", "program": "dft", "energy_above_hull_meV_per_atom": 0, "magnetic_order": "none"}, "notes_on_the_results": {"notes": ["The remaining notes are on the crystal's structure and ground state.", "Learned potentials relaxed some other structures of this formula and put them higher, and DFT didn't calculate them, so one may still be lower."]}, "run_times": {"this_property": ["r²SCAN single point with electric field gradients (22 atoms, 175 k-points): 52 s on 4 vCPUs (Intel Xeon)."]}}